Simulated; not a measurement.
{"formula": "Zr6AgBi", "space_group": "Fmmm", "property": "orbital make-up of the electronic states", "method": {"name": "r²SCAN, with Löwdin's projections of the states", "program": "our DFT code", "known_error": "In our tests on 61 crystals, our DFT code and VASP agreed within 0.05 eV on a centre and 1 point on a share nine times in ten, but another choice of orbitals often changes a share by 10 to 60% of itself, and typically moves a centre by 0.1 eV, or by 0.3 for an early metal's d and 0.7 for a metal's p."}, "notes": ["Our DFT code projects the states on free atoms' orbitals, made orthogonal by Löwdin's method, and our own script averages over energy, so counts and shares are approximate.", "A shell's centre is the mean energy of the middle 80% of its filled states, over all its element's atoms, and its marks are the means around their 10% and 90% points. Its count includes its share of the bonds, so a formally empty shell has one too.", "Energies are from the Fermi level, and states are counted down to −12 eV, or −17 for Zr 4d, Bi 6s and Bi 6p. A shell may have gaps between its marks, so its centre is a mean and needn't be a level. Weight in a distant band can pull a mark far out, and the centre too.", "Densities of states are of both spins, and are converged to about 5%, except beside narrow peaks and in dips. Those at the Fermi level are averaged over about 0.1 eV, so beside a steep edge they take in its tail.", "The rest of the states lies in shells that aren't named, such as most elements' outer s, or in no orbital, as between the atoms. Most metals' empty p shells aren't projected on, so their neighbours' counts and shares take in part of that weight.", "These states are calculated without spin–orbit coupling, which would split Bi 6p."], "structure": {"cell": {"a": 6.729, "b": 7.866, "c": 13.608}, "sites": [["Zr", "8i", 0, 0, 0.2487], ["Zr", "16j", 0.25, 0.25, 0.1244], ["Ag", "4a", 0, 0, 0], ["Bi", "4b", 0, 0, 0.5]], "relaxed_in": "r²SCAN", "starting_structure": "a calculated one from the Alexandria database"}, "values": {"filled_shells": {"Zr 4d": {"electrons_per_atom": 3.1, "centre_eV": -1.22, "lower_mark_eV": -3.5, "upper_mark_eV": -0.2}, "Ag 4d": {"electrons_per_atom": 9.7, "centre_eV": -5.03, "lower_mark_eV": -5.3, "upper_mark_eV": -4.2}, "Bi 6s": {"electrons_per_atom": 1.6, "centre_eV": -11.72, "lower_mark_eV": -11.9, "upper_mark_eV": -9.1}, "Bi 6p": {"electrons_per_atom": 3.6, "centre_eV": -3.48, "lower_mark_eV": -5.2, "upper_mark_eV": -1.0}}, "states_at_the_fermi_level_per_eV_per_atom": 0.98, "mean_states_per_eV_per_atom_in_ranges_from_the_fermi_level": {"−1.5 to 0 eV": 1.21, "−0.3 to 0 eV": 1.28, "0 to 0.3 eV": 0.85, "0 to 1.5 eV": 0.82}, "shares_at_the_fermi_level_percent": {"Zr 4d": 81, "Bi 6p": 4, "Ag 4d": 1, "the rest": 14}, "states_at_the_fermi_level_per_eV_per_atom_of_its_element": {"Zr 4d": 1.06, "Ag 4d": 0.055, "Bi 6s": 0.024, "Bi 6p": 0.28}}, "ground_state": {"method": "r²SCAN", "program": "our DFT code", "energy_above_hull_meV_per_atom": 81, "magnetic_order": "none"}, "notes_on_the_results": {"notes": ["Within 1.5 eV of the Fermi level the density of states, per eV and atom and averaged over about 0.1 eV, is highest (1.52) at −0.50 eV. It stays above half of that from −1.73 to +0.38 eV, which reaches beyond those 1.5 eV. Within 1.5 eV of the Fermi level it is lowest (0.64) at +0.50 eV."]}, "run_times": {"this_property": ["Our DFT code, r²SCAN single point with density of states (8 atoms, 8×8×8 k-mesh, 14×14×14 k-mesh for the density of states): 29 s on 16 vCPUs (AMD EPYC)."]}}